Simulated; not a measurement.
{"formula": "La2Au2Sn", "space_group": "P4/mbm", "property": "Mössbauer parameters", "of": {"nucleus": "197Au"}, "method": {"name": "r²SCAN", "program": "dft", "known_error": "Those of linear gold(I) were 11 to 38% too small, and those of square-planar gold(III) up to 1.9 mm/s off, most of all where the measured one is near zero."}, "notes": ["Spin–orbit coupling is left out, which can move the gradients at and beside Au and Sn. In our tests it moved some heavy elements' by next to nothing, and Bi's in Bi₂Se₃ by over half.", "The line was fitted to shifts from −1.47 to +2.45 mm/s, so one outside that range may be further off."], "structure": {"cell": {"a": 8.141, "c": 4.031}, "sites": [["La", "4g", 0.1757, 0.6757, 0], ["Au", "4h", 0.3758, 0.8758, 0.5], ["Sn", "2b", 0, 0, 0.5]], "relaxed_in": "r²SCAN", "starting_structure": "a calculated one from the Open Quantum Materials Database"}, "values": {"sites": {"Au": {"isomer_shift_mm_per_s": null, "quadrupole_splitting_mm_per_s": 2.32, "Vzz_1e21_V_per_m2": 21.5, "asymmetry": 0.33, "Vzz_axis": "along c"}}}, "ground_state": {"method": "r²SCAN", "program": "dft", "energy_above_hull_meV_per_atom": 8, "magnetic_order": "none"}, "notes_on_the_results": {"notes": ["The parameters are for atoms at rest. Velocities are for the γ ray of 77.3 keV. The splitting has the sign of eQVzz, for the ground level's tabulated quadrupole moment Q of +547 mb (Stone, IAEA, INDC(NDS)-0833, 2021).", "At Au the isomer shift comes out as +6.63 mm/s.", "By Löwdin's projections in the DFT code, Au's d orbitals hold 9.57 electrons, and dxy + dx²−y² − (dxz + dyz)/2 − dz² is +0.01, with z along the axis of Vzz. These counts move charge from anions to cations, so they compare only between sites with like neighbours, and to about 0.03 electron. A positive imbalance makes Vzz more positive, but uneven p orbitals, which aren't counted, often outweigh it.", "The isomer shift is against a source in Pt, from the density at the nucleus by a straight line that is fitted to the measured shifts of 12 sites. It misses those by nearly a fifth of their range, so the shift isn't given as a value."]}, "run_times": {"this_property": ["r²SCAN single point with electric field gradients (10 atoms, 1,372 k-points): 3.0 min on 4 vCPUs (Intel Xeon).", "r²SCAN single point with electric field gradients on a coarser k-mesh as a check (10 atoms, 704 k-points): 46 s on 4 vCPUs (Intel Xeon).", "r²SCAN single point (10 atoms, 350 k-points): 39 s on 4 vCPUs (AMD EPYC).", "Together these used 18 vCPU-minutes."]}}